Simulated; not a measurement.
{"formula": "La2Pt3", "space_group": "Fdd2", "property": "orbital make-up of the electronic states", "method": {"name": "r²SCAN, with Löwdin's projections of the states", "program": "our DFT code", "known_error": "In our tests on 61 crystals, our DFT code and VASP agreed within 0.05 eV on a centre and 1 point on a share nine times in ten, but another choice of orbitals often changes a share by 10 to 60% of itself, and typically moves a centre by 0.1 eV, or by 0.3 for an early metal's d and 0.7 for a metal's p."}, "notes": ["Our DFT code projects the states on free atoms' orbitals, made orthogonal by Löwdin's method, and our own script averages over energy, so counts and shares are approximate.", "A shell's centre is the mean energy of the middle 80% of its filled states, over all its element's atoms, and its marks are the means around their 10% and 90% points. Its count includes its share of the bonds, so a formally empty shell has one too.", "Energies are from the Fermi level, and states are counted down to −12 eV, or −17 for La 5d. A shell may have gaps between its marks, so its centre is a mean and needn't be a level. Weight in a distant band can pull a mark far out, and the centre too.", "Densities of states are of both spins, and are converged to about 5%, except beside narrow peaks and in dips. Those at the Fermi level are averaged over about 0.1 eV, so beside a steep edge they take in its tail.", "The rest of the states lies in shells that aren't named, such as most elements' outer s, or in no orbital, as between the atoms. Most metals' empty p shells aren't projected on, so their neighbours' counts and shares take in part of that weight.", "The d shell of La is wide enough to take in part of the neighbours' states, so its weight in the filled states and at the Fermi level can be too high.", "The f shell of La is empty in the free atom, so its count is mixed in from other states, and its weight in the filled states and at the Fermi level depends much on the projection.", "These states are calculated without spin–orbit coupling, which would split Pt 5d."], "values": {"filled_shells": {"La 5d": {"electrons_per_atom": 2.1, "centre_eV": -2.91, "lower_mark_eV": -5.3, "upper_mark_eV": -0.4}, "La 4f": {"electrons_per_atom": 0.2, "centre_eV": -2.45, "lower_mark_eV": -4.4, "upper_mark_eV": -0.4}, "Pt 5d": {"electrons_per_atom": 9.0, "centre_eV": -3.27, "lower_mark_eV": -4.8, "upper_mark_eV": -1.6}}, "states_at_the_fermi_level_per_eV_per_atom": 0.44, "mean_states_per_eV_per_atom_in_ranges_from_the_fermi_level": {"−1.5 to 0 eV": 0.52, "−0.3 to 0 eV": 0.51, "0 to 0.3 eV": 0.44, "0 to 1.5 eV": 0.76}, "shares_at_the_fermi_level_percent": {"La 5d": 48, "Pt 5d": 21, "La 4f": 5, "the rest": 26}, "states_at_the_fermi_level_per_eV_per_atom_of_its_element": {"La 5d": 0.53, "La 4f": 0.051, "Pt 5d": 0.16}}, "structure": {"cell": {"a": 9.715, "b": 15.923, "c": 5.792}, "sites": [["La", "16b", 0.0773, 0.2009, 0], ["Pt", "8a", 0, 0, 0.1636], ["Pt", "16b", 0.0655, 0.1228, 0.5063]], "relaxed_in": "r²SCAN", "starting_structure": "a calculated one from the Alexandria database"}, "ground_state": {"method": "r²SCAN", "program": "our DFT code", "energy_above_hull_meV_per_atom": 47, "magnetic_order": "none"}, "notes_on_the_results": {"notes": ["Within 1.5 eV of the Fermi level the density of states, per eV and atom and averaged over about 0.1 eV, is highest (0.97) at the upper end of that range. Within 1.5 eV of the Fermi level it is lowest (0.38) at −0.80 eV.", "The remaining notes are on the crystal's structure and ground state.", "Another structure of this formula, one from Alexandria in space group Immm, lies 11 meV per atom below the crystal."]}, "run_times": {"this_property": ["Our DFT code, r²SCAN single point with density of states (10 atoms, 8×8×8 k-mesh, 14×14×14 k-mesh for the density of states): 2.6 min on 16 vCPUs (Intel Xeon)."]}}